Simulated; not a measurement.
{"formula": "LaAuO", "space_group": "P4/nmm", "property": "Seebeck coefficient against doping and temperature", "of": {"carriers": "electrons"}, "method": {"name": "Boltzmann equation at a constant relaxation time, on r²SCAN's bands with spin–orbit coupling", "program": "The DFT code and BoltzTraP2 26.3.1", "known_error": "In our tests on 18 doped crystals with gaps under 1 eV in r²SCAN, it missed 76 measured coefficients by 24 μV/K in the median, and nine in ten by under 100."}, "notes": ["BoltzTraP2 interpolated the bands from 369 k-points that symmetry leaves distinct, and misses further points near the edges by about 1 meV.", "The undoped values hang on the gap, and the coefficient above all on the assumption that electrons and holes have the same relaxation time. At 300 K they hold only for a perfect crystal, since a real one's defects can outnumber so few carriers.", "Each mass is that of one parabolic band with as many electrons and the same conductivity or Seebeck coefficient. Those are of the electrons alone, and count the undoped crystal's own among them.", "While one sign of carrier conducts, the coefficient depends on how the relaxation time changes with energy, and not on its length. The second set of values has scattering in proportion to the density of states, which in doped crystals missed measurements by more, nearly always falling short, and sometimes had the wrong sign.", "The highest power factor is sought among the dopings of 10¹⁷ to 10²¹ per cm³ that give the coefficient the carriers' own sign, and leave the Fermi level within 0.5 eV of the gap.", "Doping only moves the Fermi level in the static crystal's bands, which is crude at 10²¹ per cm³. Phonon drag and polarons are left out, and whether the crystal can be so doped or so heated isn't calculated."], "caution": "Some of these results are doubtful; see the notes after them.", "structure": {"origin_choice": 2, "cell": {"a": 4.05, "c": 7.562}, "sites": [["La", "2c", 0.25, 0.25, 0.1633], ["Au", "2c", 0.25, 0.25, 0.587], ["O", "2a", 0.75, 0.25, 0]], "relaxed_in": "r²SCAN", "starting_structure": "a calculated one, made by putting other elements into a structure from the Materials Project or the Crystallography Open Database and relaxing it with the learned potential PET-OMat"}, "values": {"net_doping_per_cm3": [1e+18, 1e+19, 1e+20, 1e+21], "seebeck_coefficient_microvolt_per_K": {"300 K": [-540, -341, -143, -18], "600 K": [-306, -384, -199, -37], "900 K": [-167, -242, -227, -56]}, "seebeck_coefficient_with_scattering_by_density_of_states_microvolt_per_K": {"300 K": [-523, -326, -134, -10], "600 K": [-331, -373, -187, -22], "900 K": [-247, -284, -214, -35]}, "seebeck_coefficient_by_axis_microvolt_per_K": {"a": {"300 K": [-540, -341, -143, -18], "600 K": [-453, -392, -199, -37], "900 K": [-278, -311, -230, -55]}, "c": {"300 K": [-477, -289, -117, -39], "600 K": [542, 264, -190, -75], "900 K": [411, 421, 43, -105]}}, "conductivity_over_relaxation_time_1e18_per_ohm_m_s": {"300 K": [0.075, 0.76, 8.0, 64], "600 K": [0.21, 0.81, 7.8, 63], "900 K": [1.3, 1.6, 7.6, 61]}, "conductivity_over_relaxation_time_by_axis_1e18_per_ohm_m_s": {"a": {"300 K": [0.11, 1.1, 12, 95], "600 K": [0.27, 1.2, 12, 94], "900 K": [1.6, 2.2, 11, 90]}, "c": {"300 K": [0.0016, 0.015, 0.12, 1.5], "600 K": [0.093, 0.031, 0.12, 1.5], "900 K": [0.64, 0.45, 0.19, 1.6]}}, "undoped_seebeck_coefficient_microvolt_per_K": {"300 K": -267, "600 K": -198, "900 K": -155}, "undoped_seebeck_coefficient_with_scattering_by_density_of_states_microvolt_per_K": {"300 K": -207, "600 K": -242, "900 K": -240}, "undoped_seebeck_coefficient_by_axis_microvolt_per_K": {"a": {"300 K": -778, "600 K": -419, "900 K": -272}, "c": {"300 K": 889, "600 K": 529, "900 K": 408}}, "undoped_conductivity_over_relaxation_time_1e18_per_ohm_m_s": {"300 K": 0.00098, "600 K": 0.18, "900 K": 1.3}, "undoped_conductivity_over_relaxation_time_by_axis_1e18_per_ohm_m_s": {"a": {"300 K": 0.001, "600 K": 0.21, "900 K": 1.6}, "c": {"300 K": 0.0009, "600 K": 0.13, "900 K": 0.66}}, "undoped_carriers_of_each_sign_per_cm3": {"300 K": 8200000000000000.0, "600 K": 1.6e+18, "900 K": 1.2e+19}, "fermi_level_above_the_conduction_band_bottom_eV": {"300 K": [-0.1, -0.04, 0.04, 0.34], "600 K": [-0.21, -0.12, 0.01, 0.34], "900 K": [-0.21, -0.18, -0.03, 0.33]}, "conductivity_mass_in_electron_masses": {"300 K": [0.37, 0.37, 0.35, 0.44], "600 K": [0.36, 0.36, 0.36, 0.45], "900 K": [0.37, 0.37, 0.37, 0.46]}, "seebeck_mass_in_electron_masses": {"300 K": [1.4, 1.4, 1.2, 0.61], "600 K": [1.1, 1.1, 1.0, 0.62], "900 K": [0.95, 0.95, 0.91, 0.63]}, "highest_power_factor_over_relaxation_time_1e10_W_per_m_K2_s": {"300 K": 17, "600 K": 32, "900 K": 44}, "doping_at_that_power_factor_per_cm3": {"300 K": 8e+19, "600 K": 1e+20, "900 K": 2e+20}, "seebeck_coefficient_at_that_power_factor_microvolt_per_K": {"300 K": -166, "600 K": -170, "900 K": -170}, "gap_of_these_bands_eV": 0.44}, "ground_state": {"method": "r²SCAN", "program": "dft", "energy_above_hull_meV_per_atom": 0, "magnetic_order": "none"}, "notes_on_the_results": {"notes": ["The undoped crystal's own electrons and holes change the coefficient by 10 μV/K or more up to 10¹⁹ per cm³ at 600 K and up to 10¹⁹ at 900 K, and the second set's often at heavier doping and lower temperature too. Those values hang on the gap, and on giving electrons and holes the same relaxation time. r²SCAN usually makes a gap too narrow. HSE06 gives these bands a gap of 0.34 eV.", "The bands have a gap of 0.44 eV, against a gap of 0.49 eV without spin–orbit coupling. r²SCAN puts empty f bands too low and filled ones too high, so these results would be unreliable if the narrow f bands of La lay near a band edge, which this calculation doesn't tell.", "Within 0.3 eV of their bottom, the conduction bands have minima at M (one valley, shared by 2 bands). Valleys with a barrier of under 15 meV between them count as one.", "The values without an axis are for grains of all orientations side by side. It can conduct under 5% as well along c as it does at best, so the coefficient there is of little use, and a few carriers of the other sign can set it.", "The remaining notes are on the crystal's structure and ground state.", "In r²SCAN, a gap as narrow as this crystal's is often half the real one, or less."]}, "run_times": {"this_property": ["r²SCAN+SOC single point with band energies, 4 runs (6 atoms, 150 k-points): from 9 s (bands at 40 k-points) to 21 s (bands at 142 k-points) on 16 vCPUs (Intel Xeon), summing to 64 s.", "BoltzTraP2, band interpolation and Boltzmann transport (6 atoms, 4 bands, 369 irreducible k-points): 14 s on 4 vCPUs (AMD EPYC).", "BoltzTraP2, band interpolation and search for valleys (6 atoms, 4 bands, 369 irreducible k-points): 14 s on 4 vCPUs (AMD EPYC).", "Together these used 19 vCPU-minutes."]}}